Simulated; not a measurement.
{"series": "W(CH3)6*, on the clean faces of conductors", "what_changes": "the face", "about": "These values are gathered from the members' own records, and the series may have further members that aren't given here. A pair of members is compared in the methods that have both. The methods disagree on it if two put it in opposite orders, each by more than any stated margin, and it's otherwise too close to tell if one is within that margin. Signs are counted likewise. A percentage is null where the mean size is within the margin. Agreement between methods doesn't show that they're right.", "quantities": [{"quantity": "the energy of W(CH3)6(g) → W(CH3)6*, in eV", "methods_and_checks": ["Plane-wave PAW DFT. rev-vdW-DF2 made the structures and vibrations, from starts that learned potentials proposed, and r²SCAN+rVV10, optB88-vdW and RPBE are single points on those structures. optB88-vdW is close kin to rev-vdW-DF2, so their agreement shows little, and RPBE has no dispersion, so it binds large fragments too weakly. A star marks what is adsorbed. Each fragment is alone in its cell on a clean face, where a film that grows is crowded and rough. Energies are electronic, with no zero-point energy unless they say so. Against 9 binding energies of H, O and small molecules on Ru, Rh and Ir, derived from measurements, the mean absolute error was 0.33 eV (29% of the mean size) in rev-vdW-DF2, 0.49 (43%) in r²SCAN+rVV10, 0.33 (29%) in optB88-vdW and 0.29 (25%) in RPBE. In rev-vdW-DF2, all of them were too strong. RPBE's error is mostly that of NH₃ and two alkanes, which it binds too weakly or not at all. In rev-vdW-DF2, 7 differences between them of over 0.2 eV (0.61 on average) were 25% off, and 100% had the right sign. So rev-vdW-DF2 missed our pass mark (0.2 eV and 25%, with differences under 50% off and 85% right in sign). Trends between faces are barely tested. No measured case had a halogen, a precursor or a large ligand, or was on Mo or a compound. In all 26 whole reactions that were checked against tabulated enthalpies (of metal halides, carbonyls and RuO₄), all four methods put the way from the gaseous precursor to the film too far uphill, by a mean 1.6 to 1.9 eV a molecule (47% to 57% of the mean size). Their spread doesn't show this error, and how it's shared among the steps is unknown."], "members": [{"member": "W(110)", "rev-vdW-DF2": -0.84, "r²SCAN+rVV10": -1.05, "optB88-vdW": -0.88, "RPBE": 0.32}, {"member": "tetragonal WSi₂(112)", "rev-vdW-DF2": -0.59, "r²SCAN+rVV10": -0.6, "optB88-vdW": -0.73, "RPBE": 0.37}], "agreement": {"margin": 0.05, "all methods but RPBE": {"on_each_member's_sign": {"agree": 2, "disagree": 0}, "on_each_pair's_order": {"agree": 1, "disagree": 0}}, "all methods": {"on_each_member's_sign": {"agree": 0, "disagree": 2}, "on_each_pair's_order": {"agree": 0, "disagree": 0, "too_close_to_tell": 1}}, "r²SCAN+rVV10 against rev-vdW-DF2": {"on_each_member's_sign": {"agree": 2, "disagree": 0}, "on_each_pair's_order": {"agree": 1, "disagree": 0}, "mean_difference": -0.11, "mean_absolute_difference_as_percent_of_the_mean_size": 15.4, "mean_absolute_difference_in_changes_between_members_as_percent_of_their_mean_size": 80.0}, "optB88-vdW against rev-vdW-DF2": {"on_each_member's_sign": {"agree": 2, "disagree": 0}, "on_each_pair's_order": {"agree": 1, "disagree": 0}, "mean_difference": -0.09, "mean_absolute_difference_as_percent_of_the_mean_size": 12.6, "mean_absolute_difference_in_changes_between_members_as_percent_of_their_mean_size": 40.0}, "RPBE against rev-vdW-DF2": {"on_each_member's_sign": {"agree": 0, "disagree": 2}, "on_each_pair's_order": {"agree": 0, "disagree": 0, "too_close_to_tell": 1}, "mean_difference": 1.06, "mean_absolute_difference_as_percent_of_the_mean_size": 148.3, "mean_absolute_difference_in_changes_between_members_as_percent_of_their_mean_size": 80.0}}}]}